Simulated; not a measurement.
{"formula": "Hf2O(PO4)2", "space_group": "C2/m", "property": "Seebeck coefficient against doping and temperature", "of": {"carriers": "electrons"}, "method": {"name": "Boltzmann equation at a constant relaxation time, on HSE06's bands with spin–orbit coupling, as our own script fitted them to its levels and r²SCAN's", "program": "The DFT code and BoltzTraP2 26.3.1", "known_error": "In our only tests with gaps over 1 eV in r²SCAN, on three oxides and TiCoSb, whose gaps reach 2.2 eV, it fell short of all 14 measured coefficients, typically by a third."}, "notes": ["BoltzTraP2 interpolated the bands from 146 k-points that symmetry leaves distinct, and misses further points near the edges by about 1 meV.", "Each mass is that of one parabolic band with as many electrons and the same conductivity or Seebeck coefficient.", "The values without an axis are for grains of all orientations side by side. In so low a symmetry the axes are the conductivity's principal ones, which are found anew at each doping and temperature.", "While one sign of carrier conducts, the coefficient depends on how the relaxation time changes with energy, and not on its length. The second set of values has scattering in proportion to the density of states, which in doped crystals missed measurements by more, nearly always falling short, and sometimes had the wrong sign.", "The highest power factor is sought among the dopings of 10¹⁷ to 10²¹ per cm³ that give the coefficient the carriers' own sign, and leave the Fermi level within 0.5 eV of the gap.", "Doping only moves the Fermi level in the static crystal's bands, which is crude at 10²¹ per cm³. Phonon drag and polarons are left out, and whether the crystal can be so doped or so heated isn't calculated.", "The remaining notes are on the crystal's structure and ground state.", "The gap in r²SCAN is typically 20 to 30% too narrow, by our tests."], "structure": {"cell": {"a": 13.692, "b": 6.59, "c": 10.075, "beta": 131.69}, "sites": [["Hf", "4i", 0.0571, 0, 0.4028], ["Hf", "4i", 0.3158, 0, 0.8649], ["P", "4i", 0.1698, 0, 0.0427], ["P", "4i", 0.4075, 0, 0.6639], ["O", "4i", 0.0327, 0, 0.8566], ["O", "4i", 0.1142, 0, 0.6565], ["O", "4i", 0.2667, 0, 0.5963], ["O", "4i", 0.2732, 0, 0.025], ["O", "4i", 0.4847, 0, 0.8668], ["O", "8j", 0.0696, 0.3108, 0.3965], ["O", "8j", 0.1849, 0.1899, 0.1422]], "relaxed_in": "r²SCAN", "starting_structure": "a calculated one from the Materials Project"}, "values": {"net_doping_per_cm3": [1e+18, 1e+19, 1e+20, 1e+21], "seebeck_coefficient_microvolt_per_K": {"300 K": [-634, -435, -239, -56], "600 K": [-691, -493, -294, -99], "900 K": [-728, -530, -332, -137]}, "seebeck_coefficient_with_scattering_by_density_of_states_microvolt_per_K": {"300 K": [-598, -401, -209, -33], "600 K": [-664, -465, -267, -71], "900 K": [-699, -501, -302, -104]}, "seebeck_coefficient_by_axis_microvolt_per_K": {"best conducting": {"300 K": [-630, -432, -234, -70], "600 K": [-703, -505, -307, -113], "900 K": [-741, -542, -344, -149]}, "second": {"300 K": [-640, -441, -245, -40], "600 K": [-678, -479, -280, -76], "900 K": [-709, -511, -312, -112]}, "third": {"300 K": [-608, -410, -217, -69], "600 K": [-699, -501, -305, -134], "900 K": [-762, -564, -368, -187]}}, "conductivity_over_relaxation_time_1e18_per_ohm_m_s": {"300 K": [0.016, 0.16, 1.6, 12], "600 K": [0.012, 0.12, 1.2, 9.4], "900 K": [0.0092, 0.091, 0.9, 7.2]}, "conductivity_over_relaxation_time_by_axis_1e18_per_ohm_m_s": {"best conducting": {"300 K": [0.023, 0.23, 2.3, 19], "600 K": [0.019, 0.19, 1.8, 16], "900 K": [0.015, 0.15, 1.4, 12]}, "second": {"300 K": [0.022, 0.22, 2.2, 16], "600 K": [0.017, 0.17, 1.6, 12], "900 K": [0.012, 0.12, 1.1, 8.4]}, "third": {"300 K": [0.0019, 0.018, 0.17, 1.1], "600 K": [0.0013, 0.013, 0.13, 1.0], "900 K": [0.0011, 0.011, 0.11, 0.95]}}, "fermi_level_above_the_conduction_band_bottom_eV": {"300 K": [-0.13, -0.07, -0.01, 0.1], "600 K": [-0.32, -0.2, -0.07, 0.08], "900 K": [-0.52, -0.34, -0.16, 0.04]}, "conductivity_mass_in_electron_masses": {"300 K": [1.8, 1.8, 1.8, 2.3], "600 K": [2.3, 2.3, 2.3, 3.0], "900 K": [3.1, 3.1, 3.1, 3.9]}, "seebeck_mass_in_electron_masses": {"300 K": [3.0, 3.0, 2.9, 1.9], "600 K": [2.3, 2.3, 2.3, 1.8], "900 K": [2.1, 2.0, 2.0, 1.8]}, "highest_power_factor_over_relaxation_time_1e10_W_per_m_K2_s": {"300 K": 10, "600 K": 14, "900 K": 15}, "doping_at_that_power_factor_per_cm3": {"300 K": 2e+20, "600 K": 3e+20, "900 K": 5e+20}, "seebeck_coefficient_at_that_power_factor_microvolt_per_K": {"300 K": -172, "600 K": -189, "900 K": -191}, "gap_of_these_bands_eV": 6.76}, "ground_state": {"method": "r²SCAN", "program": "dft", "energy_above_hull_meV_per_atom": 0, "magnetic_order": "none"}, "notes_on_the_results": {"notes": ["The bands are r²SCAN's, corrected by a fit to HSE06's own levels at 37 k-points. Near the edges the fit misses a point that is left out of it by about 3 meV, on average.", "The bands have a gap of 6.76 eV, against a gap of 5.56 eV in r²SCAN with spin–orbit coupling.", "Within 0.3 eV of their bottom, the conduction bands have minima at a point near k = (1, 0.44, −0.5) (2 valleys). Here k is in the reciprocal axes of the conventional cell. Valleys with a barrier of under 15 meV between them count as one."]}, "run_times": {"this_property": ["r²SCAN+SOC single point with band energies, 6 runs (26 atoms, 36 k-points): from 22 s (bands at 8 k-points) to 54 s (bands at 48 k-points) on 16 vCPUs (AMD EPYC), summing to 4.0 min.", "Gaussian-process model of a hybrid's correction to the bands, 3 runs: 2 s each on 4 vCPUs (AMD EPYC), summing to 6 s.", "HSE06+SOC single point with band energies, 5 runs (26 atoms, 16 k-points, bands at 6 k-points, light settings): 1.7 to 1.9 min each on 32 vCPUs (AMD EPYC), summing to 8.6 min.", "BoltzTraP2, band interpolation and Boltzmann transport (26 atoms, 21 bands, 146 irreducible k-points): 7 s on 4 vCPUs (AMD EPYC).", "BoltzTraP2, band interpolation and search for valleys (26 atoms, 21 bands, 146 irreducible k-points): 3 s on 4 vCPUs (AMD EPYC).", "Together these used 5.7 vCPU-hours."]}}